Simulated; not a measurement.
{"formula": "Lu2HgS4", "space_group": "Fd-3m", "property": "spin–orbit splittings at the band edges", "method": {"name": "r²SCAN with spin–orbit coupling", "program": "dft", "known_error": "In our tests on 11 semiconductors with no atom heavier than tellurium, r²SCAN's split-off energies were typically 5% under the measured ones (in Carrier and Wei, arXiv:cond-mat/0403409), while its gaps are usually too narrow, and its spin splittings have had only one test against measurement (Sakano et al., arXiv:1205.3005)."}, "notes": ["The bands, and so the gap, were made self-consistent with spin–orbit coupling, with no atom moved.", "The crystal has an inversion, which with time reversal keeps every level twofold, so no band's spins are split."], "caution": "The crystal's structure or ground state is in some doubt; see the notes after the results.", "structure": {"origin_choice": 2, "cell": {"a": 11.082}, "sites": [["Lu", "16c", 0, 0, 0], ["Hg", "8b", 0.375, 0.375, 0.375], ["S", "32e", 0.2412, 0.2412, 0.2412]], "relaxed_in": "r²SCAN", "starting_structure": "a calculated one, made by putting other elements into a structure from the Materials Project or the Crystallography Open Database and relaxing it with the learned potential PET-OMat"}, "values": {"r²SCAN_gap_without_the_coupling_eV": 0.63, "r²SCAN_gap_with_the_coupling_eV": 0.6, "valence_top_at": "Γ", "conduction_bottom_at": "Γ", "valence_split_off_energy_eV": 0.069, "valence_spin_splitting_meV": 0, "valence_spin_splitting_coefficient_α_eV_Å": 0, "conduction_spin_splitting_meV": 0, "conduction_spin_splitting_coefficient_α_eV_Å": 0}, "ground_state": {"method": "r²SCAN", "program": "dft", "energy_above_hull_meV_per_atom": 0, "magnetic_order": "none"}, "notes_on_the_results": {"notes": ["Without the coupling, the valence edge at Γ is a threefold level. With it, the edge there is fourfold, counting spins, and a twofold level lies 69 meV lower, which is the split-off energy.", "Without the coupling, the conduction edge isn't a threefold level that lies clear of the other bands, so it gets no split-off energy.", "The remaining notes are on the crystal's structure and ground state.", "Learned potentials relaxed some other structures of this formula and put them higher, and DFT didn't calculate them, so one may still be lower.", "Without spin–orbit coupling, a narrow gap in r²SCAN of a compound of Sb, Te, Hg or Tl can be too wide as well as too narrow."]}, "run_times": {"this_property": ["r²SCAN+SOC single point with band energies (14 atoms, 4×4×4 k-mesh, with a search for the band edges over many further k-points): 10 s on 16 vCPUs (Intel Xeon)."]}}